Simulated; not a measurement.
{"title": "HCl breaking the last Ge–Ge back bond of (*Ge)GeH(OH)₂, on Ge(111), with one H on each top Ge atom", "sort": "cleavage of the last back bond", "process": "chemical etching, by neutral molecules or atoms in a vacuum, with no ions, light or solvent", "equation": "(*Ge)GeH(OH)₂ + HCl(g) → *GeH + GeHCl(OH)₂(g)", "notation": "A star marks an atom that is bound to the rest of the solid, a dot a dangling bond, and (g) one molecule or atom in the gas.", "surface": "Ge(111), with one H on each top Ge atom. In place of one H, a further Ge atom with H, OH and OH was bound to the surface.", "molecules": ["HCl, hydrogen chloride"], "series": [{"series": "A molecule breaks one of a surface atom's bonds (the proton's relay: none; the surface: Ge(111), with one H on each top Ge atom; the site: 1; the bond: to *Ge (a back bond); the atom's end groups: H(OH)₂; the atom's bonds to the solid: 1; the added atom: Ge)", "what_changes": "the etchant", "here": "HCl"}, {"series": "A molecule breaks one of a surface atom's bonds (the etchant: HCl; the proton's relay: none; the surface: Ge(111), with one H on each top Ge atom; the site: 1; the bond: to *Ge (a back bond); the atom's bonds to the solid: 1; the added atom: Ge)", "what_changes": "the atom's end groups", "here": "H(OH)₂"}], "method": {"slab": "The slab was cut from the bulk crystal, with 3 bilayers and an H-capped back. The lowest bilayer and its H are held. For this record DFT relaxed all but the 27 held atoms of the slab's 77 (Ge₅₅H₂₀O₂), in a periodic cell of 12.00 by 12.00 Å at 120° (1.25 nm²) that is 27.5 Å high. The cell's sides and the held atoms' places were set beforehand, with our DFT code, another plane-wave PAW code.", "dft": "Plane-wave PAW DFT in VASP 6.6.1, with a cutoff of 500 eV, a 2×2 mesh of k-points shifted from Γ by 0.5 and 0.5 of a step, Gaussian smearing of 0.01 eV and a dipole correction. Each gas is one molecule in a box, at the same cutoff. The PAW datasets are VASP's Cl_h, Ge_GW, Ge_d, H_GW and O_GW_new, whose projectors are applied in real space on slabs. Of an element's two, the one with the d shell as valence is for its atoms in the bonds that the search named, those that leave, those bound to N, O or F before the step, and a gas's. Structures were converged on r²SCAN+rVV10's own forces, to 0.045 eV/Å unless a doubt says otherwise, by our optimiser, in which a learned potential only chooses the next point. Each energy is then a single point from a fresh start, with its total moment held at a whole number. Where a closed shell on a slab had orbitals that polarise easily, or a narrow gap, a start with opposed moments was tried too, and a triplet if that won, if the gap was narrow or, in r²SCAN+rVV10, if one atom had filled and empty levels close together. A molecule with a small gap was tried at other total moments. Other methods began from r²SCAN+rVV10's moments, and on a slab kept an open shell's total. The lowest state is given, and that search can miss a lower one. The values in HSE06-D3(BJ), rev-vdW-DF2 and RPBE are such single points on r²SCAN+rVV10's structures, and not those methods' own minima or saddles. RPBE has no dispersion term, so can put a state that dispersion binds, as it does a large adsorbed molecule, far too high. Short launches in RPBE start each run, seed its spins, and print the charges of r²SCAN+rVV10's orbitals, which they then hold still. Their energies and forces, of which VASP can warn, aren't used. HSE06's exact exchange is on VASP's coarser grid (PRECFOCK = Fast), which by an estimate puts about 1% of such cases off by 0.02 to 0.05 eV, or over 10% of a small value.", "search": "Paths were searched with the potential PET-MAD (PET-MAD-S 1.6, learned from r²SCAN without spin), with D3(BJ) added. From 1 choice of reacting atoms it relaxed 112 poses with the bonds half made, tried to climb from 16 of them to saddles, and drove the bonds from 10 other starts, and found 18 paths, repeats included. 3 of the lowest paths were then tried in DFT. The record gives one that runs downhill from the gas if there is one, and otherwise the lowest, preferring those without side reactions. Each saddle has a negative curvature in DFT, and was followed down on both sides. A lower path, or another reaction altogether, may exist. Any barrier between the gas and the path's start wasn't searched for in DFT. Beside those counts, a second search from 35 new starts, with another learned potential, offered DFT one further path. The path that is given came from it. The lowest product was also sought by a second search, from new starts.", "clusters": "A value “on a cluster” is the slab's in HSE06-D3(BJ), plus the named method's less HSE06-D3(BJ)'s on H13ClGe5O2, which is cut from each structure around the reacting atoms, with H on its 9 cut bonds. A gas is its own cluster. Those runs are PySCF's, all-electron and scalar-relativistic (X2C), with density fitting and no counterpoise correction. The functionals are in x2c-TZVPPall with added diffuse functions, and the VV10 and rVV10 terms are evaluated on densities that were converged without them. Whatever the cluster leaves out, such as most of a molecule's binding by dispersion, stays the hybrid's. As a test of the cut, the change from r²SCAN+rVV10 to HSE06-D3(BJ) in the barrier differs by 0.01 eV between cluster and slab, or 0% of that value. In six steps of deposition, ωB97M-V's values on a cluster lay a mean 0.07 eV (6%) from its values on the whole slab in our DFT code, mostly binding more, and 0.19 eV (25%) for one adsorption.", "zero_point_terms": "They are harmonic, from the vibrations of 12 atoms at and around the reacting bonds, with all the others held. DFT's are from central differences of 0.03 Å, which soften the turning of an X–H, so that a free H₂'s or HF's reads up to about 200i cm⁻¹. "}, "known_errors": ["Where 17 saddles from the same search were set against experiments, mostly for small molecules on silicon and metals, r²SCAN+rVV10's energy from the gas was off by 0.38 eV on average (70% of their mean size), and too low in 16. Against seven measured activation energies of eliminations from silanes, halodisilanes and germanes in the gas, r²SCAN+rVV10 with zero-point terms was off by 0.18 eV on average (8%), and missed our mark on the changes between like reactions (0.28 eV off, or about 100% of their mean size). On those molecules ωB97M-V (7%) and CCSD(T) (5%) met our marks. The highest step of one atom's removal didn't predict the measured activation energies of eight whole etches of Si and SiO₂, and missed our mark. Three of those, all by halogens or their atoms, had a stage for which no path to a stable product was found, and the other five were off by 0.8 eV on average (about 80%). These checks, and any counts of repeated searches, are from calculations in our DFT code, another code. The quickest 26 of 28 steps that were searched afresh in both codes had the same sort of outcome, though in one a search found only a part of the path. Their r²SCAN+rVV10 barriers and other energies differed by a mean 0.018 eV (under 2%), and by at most 0.05 eV but for two reaction energies (0.13 and 0.28 eV), whose searches probably found different products. The other 2 weren't compared.", "In a random 44 steps with a whole barrier, a harder search from another seed moved that by a mean 0.04 eV (3%), and lowered no highest saddle by over 0.05 eV, but in two it found only a barrier 0.3 or 0.5 eV (5 or 48%) higher. Of eight with a partial or stray path, it lowered one by 1.05 eV (75% of those barriers' mean). Of 11 with no barrier, it gave a saddle in one. ", "Energies are electronic ones, extrapolated to no smearing, with no zero-point, thermal or entropy terms and no spin–orbit coupling. They hold for this slab and coverage, and the slab's size wasn't varied for this case."], "reacting_bonds": {"mechanism_searched": "The reacting Ge atom gains Cl, and the Ge atom from which it parts gains H.", "site_and_mechanism": "directly", "bonds_to_form": ["Ge72–Cl78", "Ge46–H79"], "bonds_to_break": ["Cl78–H79", "Ge72–Ge46"]}, "outcome": "One saddle was found on the path.", "values": [{"quantity": "barrier", "definition": "The energy of the saddle less that of the adsorbed complex. The path itself starts 0.22 eV above the latter, and no barrier between those two was calculated.", "eV": {"r²SCAN+rVV10": 1.44, "HSE06-D3(BJ)": 1.56, "rev-vdW-DF2": 1.38, "RPBE": 1.62, "ωB97M-V on a cluster": 1.68}, "agreement": "The slab's 3 methods with dispersion span 0.18 eV, or 13% of r²SCAN+rVV10's value.", "zero_point_term_to_add_eV": {"r²SCAN+rVV10": -0.06}}, {"quantity": "saddle's energy from the gas", "definition": "The energy of the saddle less that of the reactants apart. It's negative where the saddle lies below the gas's level.", "eV": {"r²SCAN+rVV10": 1.03, "HSE06-D3(BJ)": 1.16, "rev-vdW-DF2": 1.0, "RPBE": 1.54, "ωB97M-V on a cluster": 1.36}, "agreement": "The slab's 3 methods with dispersion agree on the sign, and span 0.16 eV, or 16% of r²SCAN+rVV10's value. RPBE, without dispersion, has the same sign as r²SCAN+rVV10.", "zero_point_term_to_add_eV": {"r²SCAN+rVV10": -0.01}}, {"quantity": "reverse barrier", "definition": "The energy of the saddle less that of the path's end.", "eV": {"r²SCAN+rVV10": 1.42, "HSE06-D3(BJ)": 1.48, "rev-vdW-DF2": 1.31, "RPBE": 1.83, "ωB97M-V on a cluster": 1.74}, "agreement": "The slab's 3 methods with dispersion span 0.17 eV, or 12% of r²SCAN+rVV10's value.", "zero_point_term_to_add_eV": {"r²SCAN+rVV10": -0.05}}, {"quantity": "adsorption energy", "definition": "The energy of the adsorbed complex less that of the reactants apart. It's negative where the gas binds, before it reacts. Only places near the reacting sites were searched.", "eV": {"r²SCAN+rVV10": -0.4, "HSE06-D3(BJ)": -0.4, "rev-vdW-DF2": -0.37, "RPBE": -0.08, "ωB97M-V on a cluster": -0.32}, "agreement": "The slab's 3 methods with dispersion agree on the sign, and span 0.03 eV, or 8% of r²SCAN+rVV10's value. RPBE, without dispersion, has the same sign as r²SCAN+rVV10.", "zero_point_term_to_add_eV": {"r²SCAN+rVV10": 0.05}}, {"quantity": "reaction energy", "definition": "The energy of the products apart less that of the reactants apart. It's negative where the step releases energy. The surface after was relaxed from this path's end, and may not be in its lowest form.", "eV": {"r²SCAN+rVV10": -0.16, "HSE06-D3(BJ)": -0.01, "rev-vdW-DF2": -0.08, "RPBE": -0.44, "ωB97M-V on a cluster": -0.09}, "agreement": "The slab's 3 methods with dispersion agree on the sign, and span 0.15 eV, or 94% of r²SCAN+rVV10's value. RPBE, without dispersion, has the same sign as r²SCAN+rVV10.", "zero_point_term_to_add_eV": {"r²SCAN+rVV10": 0.03}}, {"quantity": "reaction energy before anything leaves", "definition": "The energy of the path's end less that of the reactants apart.", "eV": {"r²SCAN+rVV10": -0.39, "HSE06-D3(BJ)": -0.32, "rev-vdW-DF2": -0.31, "RPBE": -0.29, "ωB97M-V on a cluster": -0.38}, "agreement": "The slab's 3 methods with dispersion agree on the sign, and span 0.08 eV, or 21% of r²SCAN+rVV10's value. RPBE, without dispersion, has the same sign as r²SCAN+rVV10.", "zero_point_term_to_add_eV": {"r²SCAN+rVV10": 0.04}}, {"quantity": "desorption energy of what leaves", "definition": "The energy of the products apart less that of the path's end. It includes the surface's relaxation afterwards, and no barrier to it was searched for.", "eV": {"r²SCAN+rVV10": 0.23, "HSE06-D3(BJ)": 0.31, "rev-vdW-DF2": 0.23, "RPBE": -0.15, "ωB97M-V on a cluster": 0.29}, "agreement": "The slab's 3 methods with dispersion agree on the sign, and span 0.08 eV, or 35% of r²SCAN+rVV10's value. RPBE, without dispersion, has the opposite sign to r²SCAN+rVV10.", "zero_point_term_to_add_eV": {"r²SCAN+rVV10": -0.01}}], "rate_constants": {"about": "log₁₀ of rates in s⁻¹ over one saddle at one site, by harmonic transition-state theory. Each takes its method's energies, and r²SCAN+rVV10's quantum vibrations of the atoms that the zero-point terms cover, with those under 50 cm⁻¹ raised to that. The spread is that of the methods with dispersion. It isn't the whole error, since tunnelling, other paths, anharmonic motion and the other atoms' entropy are left out. None is given where a barrier is too low for the theory, or from a molecule that the method binds by under 3kT. They haven't been checked against measurements, and aren't rates of growth or etching.", "tables": [{"of": "From the gas over the saddle. It's for a free site and an ideal gas at 1 Torr, and holds while adsorbed molecules mostly desorb again. None is given where they would mostly fill the site.", "rates": [{"celsius": 25, "log10_per_second": {"r²SCAN+rVV10": -14.9, "HSE06-D3(BJ)": -17.1, "rev-vdW-DF2": -14.4, "RPBE": -23.5, "ωB97M-V on a cluster": -20.5}, "spread_in_decades": 6.1}, {"celsius": 250, "log10_per_second": {"r²SCAN+rVV10": -7.6, "HSE06-D3(BJ)": -8.8, "rev-vdW-DF2": -7.3, "RPBE": -12.4, "ωB97M-V on a cluster": -10.7}, "spread_in_decades": 3.4}, {"celsius": 600, "log10_per_second": {"r²SCAN+rVV10": -3.5, "HSE06-D3(BJ)": -4.3, "rev-vdW-DF2": -3.4, "RPBE": -6.5, "ωB97M-V on a cluster": -5.4}, "spread_in_decades": 2.0}]}, {"of": "From the adsorbed complex over the saddle. The molecule can desorb instead, so this doesn't rank gases by how readily they react.", "rates": [{"celsius": 25, "log10_per_second": {"r²SCAN+rVV10": -11.3, "HSE06-D3(BJ)": -13.3, "rev-vdW-DF2": -10.3, "RPBE": null, "ωB97M-V on a cluster": -15.4}, "spread_in_decades": 5.1}, {"celsius": 250, "log10_per_second": {"r²SCAN+rVV10": -1.2, "HSE06-D3(BJ)": -2.4, "rev-vdW-DF2": -0.7, "RPBE": null, "ωB97M-V on a cluster": -3.6}, "spread_in_decades": 2.9}, {"celsius": 600, "log10_per_second": {"r²SCAN+rVV10": 4.1, "HSE06-D3(BJ)": 3.4, "rev-vdW-DF2": 4.4, "RPBE": null, "ωB97M-V on a cluster": 2.7}, "spread_in_decades": 1.7}]}, {"of": "Backwards from the path's end over the saddle. The molecule can desorb instead, so this doesn't rank gases by how readily they react.", "rates": [{"celsius": 25, "log10_per_second": {"r²SCAN+rVV10": -11.7, "HSE06-D3(BJ)": -12.7, "rev-vdW-DF2": -9.9, "RPBE": null, "ωB97M-V on a cluster": -17.1}, "spread_in_decades": 7.2}, {"celsius": 250, "log10_per_second": {"r²SCAN+rVV10": -1.8, "HSE06-D3(BJ)": -2.4, "rev-vdW-DF2": -0.7, "RPBE": null, "ωB97M-V on a cluster": -4.8}, "spread_in_decades": 4.1}, {"celsius": 600, "log10_per_second": {"r²SCAN+rVV10": null, "HSE06-D3(BJ)": 3.2, "rev-vdW-DF2": null, "RPBE": null, "ωB97M-V on a cluster": 1.7}}]}]}, "notes": ["A separate search over sites and conformers found no product of this equation alone that lies more than 0.05 eV below this path's."], "states": {"about": "All of these are r²SCAN+rVV10's, unless a key names another method. An atom's number is its place in the cell, and a bonded neighbour is any atom within about 1.3 times the sum of the covalent radii, which at a saddle can be a mere contact. Energies count from the surface before the step, with any arriving gas far away. An imaginary wavenumber is from DFT's curvature along a direction that the optimiser's model gave, so its size is roughly a lower limit. Stiff vibrations are the harmonic ones above 1300 cm⁻¹, of the atoms around the reacting bonds alone. A slab's gap and edges are those of the whole thin slab at its k-points, surface states and underside included, so they aren't the material's own. Those points omit Γ, so they can overstate even the slab's gap, and serve only to compare states. Where a molecule has no bound empty level, its LUMO is a state of its box. The dipole is the whole cell's, and is positive where its positive end is on top. Bader's charges are left out where their basins were doubtful, and on a slab with covalent bonds between like atoms, where their signs can mislead. Hirshfeld's are on another scale, and are usually several times smaller. ", "in_order": [{"state": "the surface before the step", "is": "a minimum", "lengths_Å": {"Ge72–Ge46": 2.42}, "stiff_vibrations_per_cm": [2099, 3738, 3793], "bonded_neighbours_Å": {"Ge46": "Ge72 2.42, Ge37 2.44, Ge39 2.44, Ge40 2.44", "Ge72": "H73 1.53, O76 1.79, O74 1.79, Ge46 2.42"}, "hirshfeld_charges_e": {"Ge46": 0.0, "Ge72": 0.38}, "gap_eV": {"r²SCAN+rVV10": 1.49, "HSE06-D3(BJ)": 1.82}, "band_edges_from_the_vacuum_eV": {"r²SCAN+rVV10": {"highest_filled": -4.74, "lowest_empty": -3.25}, "HSE06-D3(BJ)": {"highest_filled": -4.92, "lowest_empty": -3.1}}, "dipole_e_Å": -0.03}, {"state": "the arriving gas", "is": "a molecule of HCl", "lengths_Å": {"Cl78–H79": 1.28}, "stiff_vibrations_per_cm": [2979], "bonded_neighbours_Å": {"Cl78": "H79 1.28", "H79": "Cl78 1.28"}, "hirshfeld_charges_e": {"Cl78": -0.11, "H79": 0.11}, "homo_lumo_gap_eV": {"r²SCAN+rVV10": 7.79, "HSE06-D3(BJ)": 8.3}}, {"state": "the adsorbed complex", "is": "a minimum off the path, the lowest that was found with the gas whole, which may lie at another site", "energy_eV": -0.4, "lengths_Å": {"Cl78–H79": 1.34, "H79–O74": 1.61, "Cl78–H77": 2.56}, "stiff_vibrations_per_cm": [2094, 2106, 3702, 3780], "bonded_neighbours_Å": {"O74": "H75 0.96, Ge72 1.84", "H77": "O76 0.97", "Cl78": "H79 1.34", "H79": "Cl78 1.34"}, "hirshfeld_charges_e": {"O74": -0.26, "H77": 0.12, "Cl78": -0.14, "H79": 0.06}, "gap_eV": {"r²SCAN+rVV10": 1.48, "HSE06-D3(BJ)": 1.82}, "dipole_e_Å": -0.14}, {"state": "the path's start", "is": "a minimum", "energy_eV": -0.19, "lengths_Å": {"Ge72–Cl78": 4.05, "Ge46–H79": 4.72, "Cl78–H79": 1.29, "Ge72–Ge46": 2.42}}, {"state": "the saddle", "is": "a saddle", "energy_eV": 1.03, "lengths_Å": {"Ge72–Cl78": 2.79, "Ge46–H79": 1.81, "Cl78–H79": 1.86, "Ge72–Ge46": 2.8}, "angles_deg": {"H79–Cl78–Ge72": 39, "Ge46–Ge72–Cl78": 80, "Cl78–H79–Ge46": 157, "Ge72–Ge46–H79": 39}, "imaginary_wavenumber_per_cm": 582, "stiff_vibrations_per_cm": [2184, 3689, 3691], "bonded_neighbours_Å": {"Ge46": "H79 1.81, Ge40 2.45, Ge37 2.45, Ge39 2.46, Ge72 2.80", "Ge72": "H73 1.52, H79 1.79, O74 1.76, O76 1.78, Ge46 2.80", "Cl78": "none", "H79": "Ge72 1.79, Ge46 1.81"}, "hirshfeld_charges_e": {"Ge46": 0.05, "Ge72": 0.46, "Cl78": -0.24, "H79": -0.03}, "gap_eV": {"r²SCAN+rVV10": 1.49, "HSE06-D3(BJ)": 1.82}, "dipole_e_Å": -0.33}, {"state": "the path's end", "is": "a minimum", "energy_eV": -0.39, "lengths_Å": {"Ge72–Cl78": 2.15, "Ge46–H79": 1.54, "Cl78–H79": 3.4, "Ge72–Ge46": 4.48}, "stiff_vibrations_per_cm": [2053, 2213, 3786, 3805], "bonded_neighbours_Å": {"Ge46": "H79 1.54, Ge39 2.44, Ge40 2.44, Ge37 2.44", "Ge72": "H73 1.51, O76 1.76, O74 1.76, Cl78 2.15", "Cl78": "Ge72 2.15", "H79": "Ge46 1.54"}, "hirshfeld_charges_e": {"Ge46": 0.05, "Ge72": 0.51, "Cl78": -0.13, "H79": -0.07}, "gap_eV": {"r²SCAN+rVV10": 1.48, "HSE06-D3(BJ)": 1.82}, "dipole_e_Å": 0.17}, {"state": "the surface after the step", "is": "a minimum", "lengths_Å": {"Ge46–H79": 1.54}, "stiff_vibrations_per_cm": [2037], "bonded_neighbours_Å": {"Ge46": "H79 1.54, Ge39 2.44, Ge40 2.44, Ge37 2.44", "H79": "Ge46 1.54"}, "hirshfeld_charges_e": {"Ge46": 0.05, "H79": -0.06}, "gap_eV": {"r²SCAN+rVV10": 1.49, "HSE06-D3(BJ)": 1.82}, "band_edges_from_the_vacuum_eV": {"r²SCAN+rVV10": {"highest_filled": -4.69, "lowest_empty": -3.2}, "HSE06-D3(BJ)": {"highest_filled": -4.87, "lowest_empty": -3.05}}, "dipole_e_Å": 0.0}, {"state": "the leaving gas", "is": "a molecule of GeH₃O₂Cl", "lengths_Å": {"Ge72–Cl78": 2.15}, "stiff_vibrations_per_cm": [2211, 3799, 3810], "bonded_neighbours_Å": {"Ge72": "H73 1.51, O74 1.75, O76 1.76, Cl78 2.15", "Cl78": "Ge72 2.15"}, "hirshfeld_charges_e": {"Ge72": 0.51, "Cl78": -0.17}, "homo_lumo_gap_eV": {"r²SCAN+rVV10": 6.85, "HSE06-D3(BJ)": 7.83}}]}, "structures": {"about": "Positions in Å of the reacting groups and the atoms that hold them, with the vacuum along +z. The minima and saddles are r²SCAN+rVV10's. The slab is periodic in its plane, so two bonded atoms may be printed a cell apart.", "the path's start": "Ge37 2.00 8.09 14.05; Ge39 4.02 4.61 14.05; Ge40 6.01 8.07 14.06; Ge46 3.99 6.93 14.83; Ge72 4.08 6.89 17.25; H73 2.91 6.29 18.03; O74 5.58 5.98 17.59; H75 5.42 5.25 18.21; O76 4.24 8.54 17.91; H77 4.95 9.03 17.49; Cl78 3.95 3.14 18.77; H79 3.19 3.30 17.74", "the saddle": "Ge37 1.98 8.11 14.10; Ge39 4.01 4.57 14.10; Ge40 6.04 8.10 14.10; Ge46 4.01 6.92 14.80; Ge72 3.85 7.62 17.51; H73 2.43 7.42 18.02; O74 5.29 7.50 18.50; H75 5.42 6.57 18.72; O76 3.96 9.33 17.02; H77 4.86 9.65 17.19; Cl78 4.02 4.84 17.73; H79 4.04 6.19 16.46", "the path's end": "Ge37 2.00 8.08 14.05; Ge39 4.01 4.61 14.05; Ge40 6.00 8.08 14.10; Ge46 3.99 6.91 14.84; Ge72 5.16 7.16 19.16; H73 3.65 7.04 19.15; O74 5.86 7.53 20.74; H75 6.24 6.75 21.15; O76 5.60 8.46 18.08; H77 6.53 8.71 18.18; Cl78 6.04 5.30 18.54; H79 3.95 6.88 16.38"}, "run_times": ["relaxations with the learned potential PET-MAD and D3(BJ) (77 atoms): 61 s on 8 vCPUs (AMD EPYC).", "search for the step's paths with the learned potential PET-MAD and D3(BJ) (79 atoms): 1,812 s on 16 vCPUs (Intel Xeon).", "starts for a second search with the learned potential PET-MAD and D3(BJ) (79 atoms): 360 s on 8 vCPUs (AMD EPYC).", "searches for saddles and their ends with a learned potential, and not DFT (79 atoms): 52 s on one shared H100.", "single points on a second search's paths with the learned potential PET-MAD and D3(BJ) (79 atoms): 73 s on 4 vCPUs (AMD EPYC).", "search for the lowest product with the learned potential PET-MAD and D3(BJ) (79 atoms): 86 s on 16 vCPUs (AMD EPYC).", "first guesses at the step's saddles with the learned potential PET-MAD and D3(BJ) (79 atoms): 270 s on 16 vCPUs (AMD EPYC).", "relaxations with a learned potential, and not DFT (72 atoms): 9 s on one shared H100.", "checks of the proposed structures with the learned potential PET-MAD and D3(BJ) (79 atoms): 56 s on 8 vCPUs (AMD EPYC).", "single points of a molecule or a capped cluster in HSE06-D3(BJ), ωB97M-V, r²SCAN+rVV10, in a triple-zeta basis, in PySCF, 4 runs (19 to 21 atoms): 130 to 192 s each on 16 vCPUs (AMD EPYC).", "single points of a molecule or a capped cluster in HSE06-D3(BJ), ωB97M-V, r²SCAN+rVV10, in a triple-zeta basis, in PySCF, 3 runs (2 to 14 atoms): 6 to 133 s each on 8 vCPUs (AMD EPYC, Intel Xeon)."]}